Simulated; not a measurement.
{"formula": "Rb2TeBr6", "space_group": "I4/m", "property": "Bader charges", "method": {"name": "r²SCAN+rVV10, with Bader's analysis of the density", "program": "our DFT code", "known_error": "In our tests on over 100 crystals, our DFT code's and VASP's mean charges of an element differed by 0.01 e in the median, and by about 0.3 e at most, in perchlorates, where our DFT code's match a calculation with all the electrons."}, "notes": ["A Bader charge is not an oxidation state: in a salt it's usually smaller, and in an alloy it also counts how the atoms share the space.", "Our own script averages the atoms' charges, and gives any maximum of the density on a bond between two like atoms of a non-metal or metalloid to those atoms.", "The values leave out spin–orbit coupling.", "The remaining notes are on the crystal's structure and ground state.", "The gap of a halide in r²SCAN+rVV10 is typically 25 to 35% too narrow, by our tests."], "values": {"mean_charges_e": {"Rb": 0.87, "Te": 1.42, "Br": -0.53}, "mean_basin_volumes_Å3": {"Rb": 29.5, "Te": 19.2, "Br": 38.1}}, "structure": {"cell": {"a": 7.484, "c": 10.95}, "sites": [["Rb", "4d", 0, 0.5, 0.25], ["Te", "2a", 0, 0, 0], ["Br", "4e", 0, 0, 0.248], ["Br", "8h", 0.2205, 0.287, 0]], "relaxed_in": "r²SCAN+rVV10", "starting_structure": "a calculated one from the Materials Project"}, "ground_state": {"method": "r²SCAN+rVV10", "program": "our DFT code", "energy_above_hull_meV_per_atom": 0, "magnetic_order": "none"}, "run_times": {"this_property": ["Our DFT code, r²SCAN+rVV10 single point with Bader charges (9 atoms, 5×5×5 k-mesh): 17 s on 4 vCPUs (AMD EPYC)."]}}